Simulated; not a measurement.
{"formula": "In2O3", "space_group": "Ia-3", "property": "relaxed structure and ground state", "method": {"name": "MS2", "program": "VASP 6.6.1", "in_general": "The crystal is relaxed with density functional theory in VASP, a plane-wave PAW code, using MS2, a meta-GGA functional, with spin. DFT starts from a learned potential's guess (PET-MAD or PET-OMat) where that lies near the starting structure, and from the starting structure too where the guess goes far. A few collinear magnetic orders are tried wherever a moment survives, and the relaxation keeps the starting symmetry unless such an order lowers it. All this is at 0 K, for perfectly ordered crystals, without zero-point energy, spin–orbit coupling, a Hubbard U or long-range dispersion forces. VASP gives the energies, forces and stresses, and our own optimiser moves the atoms and the cell, with the stress corrected for the finite cutoff. In our tests, runs on one structure settled in states up to 0.17 eV per atom apart, and volumes were up to 8% too small."}, "structure": {"cell": {"a": 10.168}, "sites": [["In", "8a", 0, 0, 0], ["In", "24d", 0.2844, 0, 0.25], ["O", "48e", 0.0953, 0.1401, 0.6322]], "relaxed_in": "MS2", "starting_structure": "a measured one from the Crystallography Open Database", "before_relaxation": {"space_group": "Ia-3", "cell": {"a": 10.117}, "sites": [["In", "8a", 0, 0, 0], ["In", "24d", 0.2837, 0, 0.25], ["O", "48e", 0.0942, 0.1412, 0.6296]]}}, "values": {"volume_Å3_per_atom": 13.14, "density_g_per_cm3": 7.02, "formation_energy_eV_per_atom": -1.67, "band_gap_eV": 1.26, "least_direct_gap_eV": 1.26, "magnetic_order": "none"}, "measured": ["Measured at an unlisted temperature: a = 10.117 Å (Marezio, Acta Crystallographica, 1966; COD 2310009). The relaxed volume is 1.5% larger. In the measured cell, the relaxed fractional coordinates put every atom within 0.04 Å of its measured place."], "notes_on_the_results": {"notes": ["Relaxed In₂O₃: space group Ia-3, 40 atoms in the primitive cell, 13.14 Å³ per atom, 7.02 g/cm³", "Neighbours: In1 has 6 O at 2.19 Å [InO₆ octahedron, angles 81 to 99°]. In2 has 6 O (2 at 2.14, 2 at 2.21 and 2 at 2.23 Å). O has 4 In at 2.14 to 2.23 Å. The shortest In–In distance is 3.36 Å.", "Formation energy: −1.670 eV per atom, from tetragonal In (space group I4/mmm) and O₂ molecules.", "Magnetism: no moments survive from a start with parallel spins.", "Band gap (MS2): 1.26 eV, direct, at Γ."]}, "run_times": {"this_calculation": ["The learned potential PET-MAD, first guess at the structure, which DFT may not use (40 atoms): 16 s on 4 vCPUs (Intel Xeon).", "VASP, MS2 single point (40 atoms, 3×3×3 k-mesh, spin-polarised, light settings): 22 min on 4 vCPUs (AMD EPYC).", "VASP, MS2 single point (40 atoms, 4×4×4 k-mesh): 7.9 min on 16 vCPUs (AMD EPYC).", "The learned potential PET-OMat, finite-difference Hessian to precondition DFT's relaxation (40 atoms): 17 s on 4 vCPUs (Intel Xeon).", "VASP, MS2 relaxation (40 atoms, 3×3×3 k-mesh, 3 steps): 11 min on 16 vCPUs (AMD EPYC).", "VASP, MS2 single point with band energies (40 atoms, 3×3×3 k-mesh, bands at 27 k-points): 30 min on 16 vCPUs (AMD EPYC).", "Together these used 14 vCPU-hours."]}}